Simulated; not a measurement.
{"formula": "IrPTe", "space_group": "Pbca", "property": "self-trapping of a carrier as a small polaron", "of": {"carrier": "electron"}, "method": {"name": "r²SCAN supercell at one k-point, searched from several distortions in PBEsol, with the carrier's self-interaction avoided by taking its energy from an orbital of the distorted, neutral cell and its forces from a run with a twentieth of it", "program": "VASP 6.6.1, with our DFT code for the permittivities", "known_error": "In 34 cases in oxides and halides, of which only three were free holes, it agreed with measurement on whether a carrier traps itself."}, "notes": ["A starting distortion around a single atom was calculated for Ir and Te, and for no other element.", "The values leave out spin–orbit coupling.", "The remaining notes are on the crystal's structure and ground state.", "A real form can lie above another if it is made at high pressure or temperature. DFT can also misrank two forms, as r²SCAN puts rutile above anatase, and hcp Co above bcc."], "caution": "The crystal's structure or ground state is in some doubt; see the notes after the results.", "values": {"trapping_energy_eV": 0.0}, "structure": {"cell": {"a": 6.069, "b": 6.089, "c": 12.305}, "sites": [["Ir", "8c", 0.0209, 0.174, 0.1418], ["P", "8c", 0.123, 0.5455, 0.1898], ["Te", "8c", 0.1197, 0.2112, 0.9271]], "relaxed_in": "r²SCAN", "starting_structure": "a calculated one from the Materials Project"}, "ground_state": {"method": "r²SCAN", "program": "our DFT code", "energy_above_hull_meV_per_atom": 36, "magnetic_order": "none"}, "notes_on_the_results": {"notes": ["The supercell has 96 atoms, and its images lie 12.2 Å apart. In that cell, at one mean-value k-point, away from Γ, VASP relaxed three starting distortions with PBEsol, in which none bound the electron, and then the likeliest of them with r²SCAN. In r²SCAN, at that k-point, the undistorted cell's lowest empty orbital is 65% on Ir, 20% on Te and 16% on P, counting only what lies within spheres about the atoms, which would miss much of it if it is s-like.", "No self-trapped electron was found. From the likeliest starting structure it spread too far to count as localised in both functionals, even when the forces that it exerts on the atoms were artificially increased. So the trapping energy is given as 0. A large polaron, wider than the cell, isn't ruled out.", "The remaining notes are on the crystal's structure and ground state.", "Another structure of this formula, one built by analogy with a form of IrAsTe, in space group P2_13, lies 28 meV per atom below the crystal.", "Without spin–orbit coupling, a narrow gap in r²SCAN of a compound of Sb, Te, Hg or Tl can be too wide as well as too narrow."]}, "run_times": {"this_property": ["Our DFT code, r²SCAN single point (24 atoms, 24 k-points): 15 s on 4 vCPUs (AMD EPYC).", "Our DFT code, r²SCAN DFPT Γ-point phonons, permittivity and Born charges with their ground state (24 atoms, 48 k-points, further k-points of its own for the field's response): 3.3 min on 16 vCPUs (AMD EPYC)."]}}